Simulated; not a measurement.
{"formula": "CdInPS", "space_group": "R3m", "property": "point defect", "of": {"defect": "Mg on In's site"}, "method": {"name": "r²SCAN+rVV10 supercell at one k-point, searched from several starting structures in PBEsol, corrected for its size, and set against HSE06's band edges", "program": "VASP 6.6.1, with our DFT code for the band edges and the permittivity, and pydefect 0.10.1 for the correction", "known_error": "Twenty-four acceptors' levels were 0.26 eV from measured ones on average, and mostly too deep; formation energies were 0.5 eV off for Schottky and Frenkel pairs, nearly all in halides, and a like calculation of neutral oxygen vacancies was 0.8 eV off."}, "notes": ["Charges from +1 to −1 were calculated, in a supercell of 48 atoms whose images lie 11.0 Å apart. There, at one mean-value k-point, away from Γ, VASP relaxed ten defect structures with PBEsol, and then, with r²SCAN+rVV10, the best at each charge that the defect held. A relaxation stops, often at its first step in the second functional, once it is predicted to gain under 4 meV more in the first or 8 meV in the second, and that gain is counted. One that runs out of steps may have up to 50 meV left. The size correction (after Kumagai and Oba) uses a static permittivity of 10.6 to 10.8 by axis.", "Only the nearest neighbours are listed, so longer bonds may be left out.", "The remaining notes are on the crystal's structure and ground state.", "The gap in r²SCAN+rVV10 is typically 20 to 30% too narrow, by our tests."], "caution": "Some of these results are doubtful; see the notes after them.", "structure": {"cell": {"a": 4.148, "c": 20.371}, "sites": [["Cd", "3a", 0, 0, 0], ["In", "3a", 0, 0, 0.4966], ["P", "3a", 0, 0, 0.1242], ["S", "3a", 0, 0, 0.6208]], "relaxed_in": "r²SCAN+rVV10", "starting_structure": "a calculated one, made by putting other elements into a structure from the Materials Project or the Crystallography Open Database and relaxing it with the learned potential PET-OMat"}, "values": {"host_band_gap_eV": 1.58, "stable_charges": [0, -1], "transition_levels": [{"charges": "0/-1", "above_valence_band_eV": 0.06, "below_conduction_band_eV": 1.52, "kind": "shallow acceptor"}], "formation_energy_with_fermi_level_at_valence_band_top_eV": {"0": 1.97, "-1": 2.02}, "formation_energy_with_fermi_level_in_mid_gap_eV": 1.23, "growth_for_these_energies": {"favours_the_defect": "most", "chemical_potentials_from_elements_at_0_K_eV": {"Mg": -1.87, "In": -0.46}, "in_equilibrium_with": ["the phases into which the crystal would decompose, in its place", "solid CdS from the Materials Project", "solid InP from the Materials Project", "solid CdP₂ from the Materials Project", "solid Cd₃P₂ from the Materials Project", "solid MgS from the Materials Project"]}}, "ground_state": {"method": "r²SCAN+rVV10", "program": "our DFT code", "energy_above_hull_meV_per_atom": 12, "magnetic_order": "none"}, "notes_on_the_results": {"notes": ["Aligned by the mean electrostatic potential, HSE06's valence-band top lies 0.25 eV below r²SCAN+rVV10's, and its conduction-band bottom 0.19 eV above r²SCAN+rVV10's, whose gap is 1.14 eV with the supercell's settings. Unless it is said below, a deep level stays put while those edges move, so its depth changes by that edge's shift.", "The level (0/−1) is shallow: no deeper state of its hole was found by a search that began in PBEsol, and a hydrogen-like model with a calculated band mass of 0.47 free-electron masses binds it by roughly 0.056 eV.", "At a charge of −1, it has 1 S at 2.42 Å and 3 P at 2.50 Å, where In had 3 P at 2.52 Å and 1 S at 2.53 Å.", "These energies put the crystal 12 meV per atom above its competing phases of other formulas, which is within the functional's error, so it is taken as level with them, which narrows the chemical potentials' range or fixes them.", "With the Fermi level at the valence-band top, the formation energy is 3.38 eV at a charge of +1. By these runs that charge is never stable, and in a larger cell the defect may not keep it."]}, "run_times": {"this_property": ["Our DFT code, r²SCAN single point, 2 runs (4 atoms): 5 s (108 k-points) and 9 s (392 k-points) on 4 vCPUs (AMD EPYC).", "Our DFT code, r²SCAN single point with band energies, 2 runs (4 atoms, 108 k-points): 5 s (bands at 3 k-points) and 8 s (bands at 68 k-points) on 4 vCPUs (AMD EPYC).", "Our DFT code, HSE06 single point (4 atoms, 196 k-points): 12 s on 16 vCPUs (AMD EPYC).", "Our DFT code, r²SCAN single point with band energies (4 atoms, 196 k-points, bands at 4 k-points): 5 s on 4 vCPUs (AMD EPYC 9R45).", "Our DFT code, r²SCAN DFPT Γ-point phonons, permittivity and Born charges with their ground state (4 atoms, 256 k-points, 864-point k-mesh for the density and further k-points of its own for the field's response): 62 s on 4 vCPUs (Intel Xeon 6975P-C).", "pydefect, finite-size charge corrections, 9 runs: 2 to 4 s each on 4 vCPUs (AMD EPYC), summing to 27 s.", "Its runs, timed or not, include those on the perfect crystal, and any on an element, but not those behind its hull of competing phases."]}}